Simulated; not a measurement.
{"formula": "MgZn4Al", "space_group": "F-43m", "property": "orbital make-up of the electronic states", "method": {"name": "r²SCAN, with Löwdin's projections of the states", "program": "our DFT code", "known_error": "In our tests on 61 crystals, our DFT code and VASP agreed within 0.05 eV on a centre and 1 point on a share nine times in ten, but another choice of orbitals often changes a share by 10 to 60% of itself, and typically moves a centre by 0.1 eV, or by 0.3 for an early metal's d and 0.7 for a metal's p."}, "notes": ["Our DFT code projects the states on free atoms' orbitals, made orthogonal by Löwdin's method, and our own script averages over energy, so counts and shares are approximate.", "A shell's centre is the mean energy of the middle 80% of its filled states, over all its element's atoms, and its marks are the means around their 10% and 90% points. Its count includes its share of the bonds, so a formally empty shell has one too.", "In our tests against measurement (in arXiv:1505.05245 and arXiv:2007.11150), r²SCAN put the d states of Zn and Cd 1.6 to 3.2 eV too high.", "Energies are from the Fermi level, and states are counted down to −17 eV. A shell may have gaps between its marks, so its centre is a mean and needn't be a level. Weight in a distant band can pull a mark far out, and the centre too.", "Densities of states are of both spins, and are converged to about 5%, except beside narrow peaks and in dips. Those at the Fermi level are averaged over about 0.1 eV, so beside a steep edge they take in its tail."], "caution": "Some of these results are doubtful; see the notes after them.", "values": {"filled_shells": {"Zn 3d": {"electrons_per_atom": 10.0, "centre_eV": -8.21, "lower_mark_eV": -8.8, "upper_mark_eV": -7.7}, "Al 3p": {"electrons_per_atom": 3.3, "centre_eV": -3.98, "lower_mark_eV": -8.3, "upper_mark_eV": -1.3}}, "states_at_the_fermi_level_per_eV_per_atom": 0.33, "mean_states_per_eV_per_atom_in_ranges_from_the_fermi_level": {"−1.5 to 0 eV": 0.27, "−0.3 to 0 eV": 0.33, "0 to 0.3 eV": 0.35, "0 to 1.5 eV": 0.34}, "shares_at_the_fermi_level_percent": {"Al 3p": 15, "Zn 3d": 2, "the rest": 83}, "states_at_the_fermi_level_per_eV_per_atom_of_its_element": {"Zn 3d": 0.012, "Al 3p": 0.29}}, "structure": {"cell": {"a": 7.22}, "sites": [["Mg", "4a", 0, 0, 0], ["Zn", "16e", 0.6252, 0.6252, 0.6252], ["Al", "4c", 0.25, 0.25, 0.25]], "relaxed_in": "r²SCAN", "starting_structure": "a calculated one from the Alexandria database"}, "ground_state": {"method": "r²SCAN", "program": "our DFT code", "energy_above_hull_meV_per_atom": 84, "magnetic_order": "none"}, "notes_on_the_results": {"notes": ["Within 1.5 eV of the Fermi level the density of states, per eV and atom and averaged over about 0.1 eV, is highest (0.41) at +1.15 eV. Within 1.5 eV of the Fermi level it is lowest (0.19) at the lower end of that range.", "The rest of the states lies in shells that aren't named, such as most elements' outer s, or in no orbital, as between the atoms. At the Fermi level it is so large that the named shells are a poor description. Most metals' empty p shells aren't projected on, so their neighbours' counts and shares take in part of that weight."]}, "run_times": {"this_property": ["Our DFT code, r²SCAN single point with density of states (6 atoms, 9×9×9 k-mesh, 16×16×16 k-mesh for the density of states): 21 s on 4 vCPUs (AMD EPYC)."]}}